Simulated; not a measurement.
{"formula": "K4Nb6O17", "space_group": "Pnma", "property": "the phonon spectrum, its stability, and the vibrational entropy and zero-point energy", "method": {"name": "harmonic phonons, starting from the crystal as relaxed in r²SCAN", "program": "dft", "settings": {"functional": "PBEsol"}, "run_in": "PBEsol", "as_run": ["The crystal was first relaxed again in that method, from 15.58 to 15.46 Å³ per atom.", "The LO–TO splitting is from Born charges and ε∞ found by perturbation theory with PBEsol."], "by_quantity": ["standard entropy: PBEsol, harmonic, at 298 K, on the crystal relaxed again in that", "heat capacity: PBEsol, harmonic, at constant volume, at 298 K, on the crystal relaxed again in that", "highest phonon at Γ without LO–TO splitting: PBEsol, harmonic, on the crystal relaxed again in that"], "in_general": "Force constants come from frozen waves, after relaxing the crystal again if the functional is another, and the LO–TO splitting from Born charges. Anharmonicity is left out, so a structure that heat keeps stable can have imaginary modes. Soft modes depend strongly on the cell, and therefore on the functional. Nine in ten simple crystals' entropies lie within 6% of measured ones (76 tests; CRC Handbook; Robie and Hemingway, 1995). The DFT code gives the forces and Born charges. Our own scripts find the force constants and frequencies at the calculated wavevectors. phonopy interpolates between them, and the scripts sum over its modes."}, "notes": ["Harmonic phonons with PBEsol, by frozen waves at 8 distinct wavevectors, interpolated by phonopy from a superlattice that is at least 12 Å across. The crystal was first relaxed again in that method, from 15.58 to 15.46 Å³ per atom. The LO–TO splitting is from Born charges and ε∞ found by perturbation theory with PBEsol.", "Dispersion: the lowest and highest modes' frequencies in cm⁻¹ along three lines from Γ, in the reciprocal axes of the conventional cell, up to the wave that doubles the primitive cell. A point with * is interpolated. At ζ = 0 the modes have the field of a long wave along that line."], "values": {"has_no_imaginary_phonon_by_PBEsol": true, "lowest_optical_phonon_at_Γ_(negative_if_imaginary)_by_PBEsol_in_cm⁻¹": 18, "highest_phonon_at_Γ_without_the_LO_shift_by_PBEsol_in_cm⁻¹": 902, "lowest_phonon_among_the_waves_that_double_the_cell_(negative_if_imaginary)_by_PBEsol_in_cm⁻¹": 10, "most_imaginary_phonon_(negative_or_0_if_there_is_none)_by_PBEsol_in_cm⁻¹": 0, "top_of_the_phonon_spectrum_by_PBEsol_in_cm⁻¹": 932, "mean_phonon_frequency_by_PBEsol_in_cm⁻¹": 331, "ratio_of_the_lowest_phonon_gap's_upper_edge_to_its_lower_(1_if_there_is_no_gap)_by_PBEsol": 1.05, "zero-point_energy_by_PBEsol_in_meV_per_atom": 61.6, "vibrational_entropy_at_298_K_by_PBEsol_in_J/(K·mol_of_atoms)": 23.4, "harmonic_heat_capacity_at_298_K_by_PBEsol_in_J/(K·mol_of_atoms)": 19.6}, "structure": {"cell": {"a": 33.088, "b": 7.829, "c": 6.496}, "sites": [["K", "4c", 0.0192, 0.25, 0.2214], ["K", "4c", 0.084, 0.25, 0.6629], ["K", "4c", 0.2174, 0.25, 0.3479], ["K", "4c", 0.281, 0.25, 0.8466], ["Nb", "4c", 0.4051, 0.25, 0.3574], ["Nb", "4c", 0.4514, 0.25, 0.8143], ["Nb", "8d", 0.1259, 0.0069, 0.2341], ["Nb", "8d", 0.1748, 0.0025, 0.7907], ["O", "4c", 0.0036, 0.25, 0.6286], ["O", "4c", 0.1199, 0.25, 0.211], ["O", "4c", 0.1694, 0.25, 0.7727], ["O", "4c", 0.3424, 0.25, 0.2813], ["O", "4c", 0.3805, 0.25, 0.6946], ["O", "4c", 0.4296, 0.25, 0.1056], ["O", "4c", 0.4545, 0.25, 0.5107], ["O", "8d", 0.068, 0.5118, 0.3057], ["O", "8d", 0.1087, 0.5125, 0.9091], ["O", "8d", 0.1488, 0.0033, 0.4937], ["O", "8d", 0.1793, 0.5018, 0.0889], ["O", "8d", 0.2255, 0.5238, 0.707]], "relaxed_in": "r²SCAN", "starting_structure": "a measured one from the Crystallography Open Database"}, "notes_on_the_results": {"notes": ["Structure in PBEsol: {\"group\": \"Pnma\", \"cell\": {\"a\": 33.014, \"b\": 7.824, \"c\": 6.464}, \"sites\": [[\"K\", \"4c\", 0.0183, 0.25, 0.2284], [\"K\", \"4c\", 0.084, 0.25, 0.6642], [\"K\", \"4c\", 0.2173, 0.25, 0.3394], [\"K\", \"4c\", 0.2814, 0.25, 0.8418], [\"Nb\", \"4c\", 0.4047, 0.25, 0.3531], [\"Nb\", \"4c\", 0.4513, 0.25, 0.8084], [\"Nb\", \"8d\", 0.1256, 0.0069, 0.2294], [\"Nb\", \"8d\", 0.1746, 0.0026, 0.7866], [\"O\", \"4c\", 0.0036, 0.25, 0.6327], [\"O\", \"4c\", 0.12, 0.25, 0.2071], [\"O\", \"4c\", 0.1694, 0.25, 0.7691], [\"O\", \"4c\", 0.3423, 0.25, 0.2786], [\"O\", \"4c\", 0.3808, 0.25, 0.69], [\"O\", \"4c\", 0.429, 0.25, 0.0994], [\"O\", \"4c\", 0.4546, 0.25, 0.5044], [\"O\", \"8d\", 0.0676, 0.5112, 0.2998], [\"O\", \"8d\", 0.1087, 0.5119, 0.9053], [\"O\", \"8d\", 0.1483, 0.0028, 0.4917], [\"O\", \"8d\", 0.1792, 0.5023, 0.0861], [\"O\", \"8d\", 0.2255, 0.5249, 0.7022]]} Neighbours: K1 has 5 O (4 at 2.59 to 2.66 and 1 at 3.15 Å) [1 more O at 3.36 Å]. K2 has 9 O at 2.66 to 3.18 Å [1 more O at 3.70 Å]. K3 has 9 O at 2.73 to 3.20 Å [1 more O at 3.33 Å]. K4 has 8 O at 2.86 to 3.20 Å [2 more O at 3.42 to 3.47 Å]. Nb1 and Nb3 have 6 O at 1.83 to 2.32 Å [NbO₆ octahedron, uneven bonds, angles 76 to 105°]. Nb2 has 6 O (5 at 1.77 to 2.02 and 1 at 2.45 Å) [NbO₆ octahedron, uneven bonds, angles 72 to 108°]. Nb4 has 6 O at 1.78 to 2.31 Å [NbO₆ octahedron, uneven bonds, angles 73 to 103°]. O1 has 1 Nb at 1.77 Å and 2 K at 2.66 Å. O2 and O6 have 2 Nb at 1.83 to 2.02 Å (166 to 175° apart) and 1 K at 3.15 to 3.18 Å. O3 has 2 Nb at 1.95 Å (168° apart) and 2 K at 2.90 and 3.20 Å. O4 has 3 Nb (2 at 2.05 and 1 at 2.11 Å). O5 has 4 Nb (2 at 2.04, 1 at 2.32 and 1 at 2.45 Å, the nearest two 161° apart). O7 has 2 Nb at 1.92 and 1.97 Å (118° apart) and 1 K at 2.59 Å. O8 has 2 Nb at 1.97 Å (112° apart) and 2 K at 2.65 and 3.17 Å. O9 has 3 Nb (1 at 1.94, 1 at 2.17 and 1 at 2.31 Å) and 1 K at 2.70 Å. O10 has 2 Nb at 1.85 and 2.09 Å (179° apart) and 3 K (1 at 3.08, 1 at 3.15 and 1 at 3.20 Å). O11 has 2 Nb at 1.94 and 2.00 Å (113° apart) and 2 K at 2.86 Å. O12 has 1 Nb at 1.78 Å and 4 K at 2.73 to 3.19 Å. The shortest Nb–Nb distance is 3.28 Å, K–K 3.56 Å and K–Nb 3.65 Å.", "Stability: no mode is imaginary at the wavevectors that were calculated, and the interpolation finds none between them, though it can miss a weak instability to a uniform strain. But the mode of 10 cm⁻¹ at q = (1/2, 0, 0) is within the calculation's noise of zero, and so might be imaginary. Here q is in the reciprocal axes of the conventional cell.", "At Γ the optical modes are at 18, 19, 21, 22, 27, 31, 38, 42, 56, 65, 65, 65, 65, 65, 66, 67, 69, 70, 71, 73, 74, 77, 77, 78, 80, 81, 81, 81, 82, 84, 86, 90, 90, 91, 91, 91, 91, 91, 92, 93, 95, 95, 95, 95, 95, 95, 98, 99, 100, 103, 105, 105, 106, 106, 106, 107, 107, 107, 108, 111, 111, 111, 112, 112, 113, 117, 117, 117, 121, 125, 130, 130, 131, 131, 133, 135, 136, 137, 140, 140, 140, 141, 141, 145, 147, 153, 153, 155, 155, 156, 156, 159, 159, 161, 161, 162, 167, 168, 170, 170, 171, 176, 179, 180, 180, 182, 184, 186, 186, 187, 188, 188, 189, 191, 195, 195, 196, 206, 207, 208, 209, 211, 211, 211, 213, 213, 213, 213, 214, 214, 215, 215, 216, 216, 217, 218, 220, 222, 222, 225, 226, 234, 235, 241, 241, 242, 242, 243, 243, 246, 247, 248, 248, 260, 260, 261 (×2), 261, 261, 262, 262 (×2), 262, 264, 264, 270 (×2), 271, 271, 279, 279, 280, 281, 287, 288 (×2), 288, 295, 296, 296, 297, 303, 303, 303, 305, 307, 308, 308, 309, 310 (×2), 312, 312, 326, 327, 327, 327, 338, 338, 338, 338, 358, 358, 363, 363, 363, 364, 365, 366, 373, 373, 373, 373, 384, 387, 388, 388, 394, 394, 394, 395, 414, 414, 414, 415, 446 (×2), 447, 447, 448, 450, 450, 451, 455, 458, 458, 459, 495, 495, 497, 498, 503 (×2), 504, 504, 520, 521, 522, 522, 522, 522, 523, 529, 530, 531, 534, 535, 544, 545, 546, 547, 553, 554 (×2), 554, 558, 565, 565, 565, 565, 570, 572, 572, 580, 580, 585, 585, 597, 597, 598, 598, 628, 628, 629, 629, 638, 639, 639, 639, 687, 715 (×2), 717, 764 (×2), 786 (×2), 800, 816, 816, 817, 844, 859, 859, 866, 866, 869, 869, 869, 869, 875, 876, 876, 876, 888, 889, 889, 891, 891, 898 and 902 cm⁻¹. That is without the field of a longitudinal wave, with which the highest is 922 cm⁻¹. The whole spectrum's top is 932 cm⁻¹.", "On the zone's boundary, where a wave doubles the cell, the lowest mode at each point is 10 cm⁻¹ at q = (1/2, 0, 0), 35 cm⁻¹ at q = (0, 1/2, 0), 36 cm⁻¹ at q = (1/2, 1/2, 0), 45 cm⁻¹ at q = (0, 1/2, 1/2), 45 cm⁻¹ at q = (1/2, 1/2, 1/2), 50 cm⁻¹ at q = (0, 0, 1/2) and 50 cm⁻¹ at q = (1/2, 0, 1/2). The softest has 57% of its kinetic energy on Nb, 28% on O and 15% on K, and moves the atoms mostly along b.", "Branches, with each element's share of their kinetic energy: 228 from 0 to 417 cm⁻¹ (51% O, 28% Nb, 21% K); 12 from 436 to 472 cm⁻¹ (92% O); 8 from 487 to 513 cm⁻¹ (91% O); 76 from 520 to 932 cm⁻¹ (90% O). The widest gap between them spans 19 cm⁻¹. The lowest gap runs from 417 to 436 cm⁻¹, and the frequency of its upper edge is 1.05 times that of its lower edge.", "The mean frequency is 331 cm⁻¹. By element it is 105 for K, 249 for Nb and 413 for O. At 298 K the root-mean-square displacement along one axis, averaged over all directions, is 0.157 Å for K, 0.086 Å for Nb and 0.114 Å for O. No displacement here counts as a value, and each may be far off, since they rest on a mode that is too near zero beside the calculation's noise.", "The zero-point energy is 61.6 meV per atom, and the vibrational free energy, with it, is 26 meV per atom at 298 K, −72 at 600 K and −259 at 1000 K. At 298 K the entropy is 23.4 and the heat capacity at constant volume 19.6 J/(K·mol of atoms), which is 79% of 3R. These leave out anharmonicity and thermal expansion.", "Along (ζ, 0, 0), ζ = 0: 0 (×3), 18, 19, 21, 22, 27, 31, 38, 42, 56, 65, 65, 65, 65, 65, …, 888 (×2), 889 (×2), 891, 891, 902 (×2); ζ = 1/4*: 5, 6, 10, 14, 17, 22, 26, 26, 29, 33, 47, 55, 65 (×2), 65, 65, …, 876 (×2), 888 (×2), 889 (×2), 891 (×2), 902 (×2); ζ = 1/2: 10 (×2), 11 (×2), 20 (×2), 24 (×2), 30 (×2), 52 (×2), 65 (×2), 65 (×2), 65 (×2), 68 (×2), 71 (×2), 73 (×2), 78 (×2), 78 (×2), 81 (×2), …, 876 (×2), 888 (×2), 889 (×2), 891 (×2), 902 (×2).", "Along (0, ζ, 0), ζ = 0: 0 (×3), 18, 19, 21, 22, 27, 31, 38, 42, 56, 65, 65, 65, 65, 65, …, 890, 891, 891, 898, 902; ζ = 1/4*: 20, 29, 30, 35, 35, 36, 41, 43, 60, 61, 62, 63, 63, 63, 65, …, 892, 893, 899, 899, 904; ζ = 1/2: 35 (×2), 37 (×2), 50 (×4), 54 (×2), 54 (×2), 62 (×2), 62 (×2), 70 (×2), 72 (×2), 75 (×2), 77 (×2), 81 (×4), 85 (×2), 86 (×2), 87 (×2), …, 869 (×2), 892 (×2), 892 (×2), 902 (×2), 902 (×2).", "Along (0, 0, ζ), ζ = 0: 0 (×3), 18, 19, 21, 22, 27, 31, 38, 42, 56, 65, 65, 65, 65, 66, …, 891, 891, 898, 901, 922; ζ = 1/4*: 28, 29, 34, 38, 39, 40, 42, 45, 50, 52, 57, 60, 61, 62, 63, …, 887, 914, 916, 922, 926; ζ = 1/2: 50 (×2), 51 (×2), 53 (×2), 59 (×2), 60 (×4), 62 (×2), 63 (×2), 64 (×2), 64 (×2), 71 (×2), 72 (×2), 78 (×2), 79 (×2), 80 (×2), 81 (×2), …, 869 (×2), 875 (×2), 893 (×4), 920 (×2), 926 (×2)."]}, "run_times": {"this_calculation": ["PBEsol single point, 402 runs: from 45 s (108 atoms, 12 k-points) to 19 min (216 atoms, 16 k-points) on 16 vCPUs, summing to 32 h.", "PBEsol relaxation (108 atoms, 12 k-points, 7 steps): 41 s on 16 vCPUs (AMD EPYC).", "PBEsol single point with band energies, 2 runs (108 atoms, 12 k-points): 43 s (bands at 17 k-points) and 51 s (bands at 26 k-points) on 16 vCPUs (AMD EPYC).", "PBEsol DFPT permittivity and Born charges with their ground state (108 atoms, 18 k-points, further k-points of its own for the field's response): 2.3 min on 16 vCPUs (AMD EPYC).", "phonopy, phonon spectrum and thermal properties from given force constants (108 atoms): 1.7 min on 4 vCPUs (Intel Xeon).", "phonopy, phonon dispersion from given force constants (108 atoms): 10 s on 4 vCPUs (Intel Xeon).", "Together these used 514 vCPU-hours."]}}